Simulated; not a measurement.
{"formula": "La2Au3InGa4", "space_group": "P-4m2", "property": "optical response and colour of a metal", "method": {"name": "r²SCAN", "program": "dft", "known_error": "In our tests on 21 metals, its reflectance near 633 nm missed the measured one by 4 percentage points in the median, but by 19 to 28 in copper, TiN and AuAl₂, and in an earlier test by 38 in VN."}, "notes": ["The spectrum is that of independent particles, without local fields or spin–orbit coupling. The free electrons' damping isn't calculated, but taken as 0.1 eV. The transitions between bands are smeared by 0.1 eV, and their lifetimes, which would smooth peaks and dips, are left out.", "A reflectance is a flat surface's at normal incidence, and the colour is that of its mirror reflection in daylight. They and ε are means over polarisations. The film is free-standing and has that mean ε, and the sunlight is AM1.5G. The sphere is far smaller than the wavelength, and a value for a range is a mean over photon energy.", "r²SCAN puts the filled d bands of Au too high, so any transitions from them begin too low, in a true metal by some tenths of an eV. r²SCAN misplaces the f levels of La, so the transitions from or to them are unreliable.", "The lowest plasmon is taken as the first energy at which ε₁ rises through zero with an ε₂ under 2, or under 5 if that zero is sharp. The strongest peak of energy loss can lie far higher. Over 8 eV ε₁ often grazes zero, so the plasmon can be many eV wide, and another zero could have counted. Its energy hasn't been tested against measurement."], "values": {"unscreened_plasma_energy_of_free_electrons_eV": 4.75, "least_unscreened_plasma_energy_over_polarisations_eV": 3.42, "polarisation_of_plasmon_and_onset": "across c", "lowest_plasmon_eV": 12.92, "interband_onset_eV": null, "reflectance_percent": {"450 nm": 52, "550 nm": 53, "633 nm": 54, "650 nm": 54}, "permittivity_at_633_nm": {"ε1": 0.32, "ε2": 21}, "interband_ε2": {"0.5 eV": 66, "0.75 eV": 27, "1 eV": 24, "1.25 eV": 19, "1.5 eV": 19, "2 eV": 21, "3 eV": 13, "5 eV": 7.0}, "colour_CIELAB": {"L*": 78, "a*": 2, "b*": 2, "C*": 3}, "sunlight_absorbed_by_an_opaque_piece_percent": 41, "daylight_through_a_10_nm_film_percent": 25, "width_of_hyperbolic_range_eV": 0.0, "absorption_of_a_small_sphere_in_water_um2_per_um3": {"400 to 700 nm": 16, "700 to 1350 nm": 6.6}, "mean_interband_ε2_from_800_to_2500_nm": 26}, "structure": {"cell": {"a": 4.42, "c": 10.909}, "sites": [["La", "2g", 0, 0.5, 0.2587], ["Au", "1a", 0, 0, 0], ["Au", "2g", 0, 0.5, 0.625], ["In", "1b", 0.5, 0.5, 0], ["Ga", "1c", 0.5, 0.5, 0.5], ["Ga", "1d", 0, 0, 0.5], ["Ga", "2g", 0, 0.5, 0.8548]], "relaxed_in": "r²SCAN", "starting_structure": "a calculated one from the Alexandria database"}, "ground_state": {"method": "r²SCAN", "program": "dft", "energy_above_hull_meV_per_atom": 3, "magnetic_order": "none"}, "notes_on_the_results": {"notes": ["The free electrons' plasma energy is 4.75 eV (5.3 across c and 3.4 along c). The plasmon is given for light polarised across c, where the crystal conducts best. That polarisation's ε₁ first rises through zero at 1.49 eV, but with an ε₂ of 20 that is too damped to count as a plasmon. The lowest zero that is sharp, or has little loss, is the plasmon at 12.92 eV.", "For light polarised across c, the ε₂ of the transitions between bands is already over 1 at 0.3 eV, the lowest energy that is looked at, so no onset is given. A clear window, in which it stays under 1 just above the plasmon, is looked for only where the plasmon lies under 5 eV.", "At 633 nm, depending on the polarisation, it reflects 56% across c and 51% along c, a contrast of 4 points by the unrounded values.", "The absorption of a small sphere of it in water has no strong, clear peak between 0.5 and 5 eV, but rises to 77 μm² per μm³ by 5 eV. The sphere's plasmon needs ε₁ near −3.5 and a small ε₂.", "From 2.00 eV to 2.80 eV, ε₁ is negative for one polarisation and positive for another, and that is the widest of several such stretches. But to count as hyperbolic it has to be larger in size than ε₂ in both, and no such range is 0.05 eV wide. Within that stretch it comes nearest at 2.60 eV, where ε is −2.7 + 16i across c and 2.7 + 16i along c."]}, "run_times": {"this_property": ["r²SCAN single point with independent-particle optics (10 atoms, 294 k-points, 147-point k-mesh for the optics, 159 bands, k·p interpolation between the k-points): 2.1 min on 4 vCPUs (AMD EPYC)."]}}